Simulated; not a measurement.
{"formula": "BaAgSnTe3", "space_group": "P2_1/m", "property": "Mössbauer parameters", "of": {"nucleus": "119Sn"}, "method": {"name": "r²SCAN+rVV10", "program": "dft", "known_error": "In our tests its isomer shifts missed 27 measured ones by 0.12 mm/s on average, and its splittings were typically a quarter off, and too large for tin(II)."}, "notes": ["The parameters are for atoms at rest. Velocities are for the γ ray of 23.87 keV. The splitting has the sign of eQVzz, for the excited level's tabulated quadrupole moment Q of −132 mb (Stone, IAEA, INDC(NDS)-0833, 2021).", "The isomer shift is against CaSnO₃ or SnO₂, from the density at the nucleus by a straight line that is fitted to the measured shifts of 27 sites. How well it ranks similar crystals hasn't been tested.", "Spin–orbit coupling is left out, which can move the gradients at and beside Sn and Te. In our tests it moved some heavy elements' by next to nothing, and Bi's in Bi₂Se₃ by over half."], "structure": {"cell": {"a": 9.136, "b": 4.545, "c": 9.788, "beta": 104.85}, "sites": [["Ag", "2e", 0.0689, 0.25, 0.08], ["Ba", "2e", 0.1867, 0.25, 0.7541], ["Sn", "2e", 0.6633, 0.25, 0.6395], ["Te", "2e", 0.1135, 0.25, 0.3795], ["Te", "2e", 0.5544, 0.25, 0.3238], ["Te", "2e", 0.7492, 0.25, 0.9604]], "relaxed_in": "r²SCAN+rVV10", "starting_structure": "a calculated one from the Alexandria database"}, "values": {"sites": {"Sn": {"isomer_shift_mm_per_s": 2.88, "quadrupole_splitting_mm_per_s": 0.51, "Vzz_1e21_V_per_m2": -6.17, "asymmetry": 0.16, "Vzz_axis": "towards a neighbouring Te"}}}, "ground_state": {"method": "r²SCAN+rVV10", "program": "dft", "energy_above_hull_meV_per_atom": 56, "magnetic_order": "none"}, "notes_on_the_results": {"notes": ["By Löwdin's projections, Sn's valence shell holds 1.69 s and 2.03 p electrons, of which the p orbital along the axis of Vzz holds 0.71 electrons, and the two across it 0.66 each on average. These counts move charge from anions to cations, so they compare only between sites with like neighbours, and to about 0.03 electron. In our tests an imbalance of under 0.2 electron followed the gradient poorly. In a few test crystals an s electron was worth about +3.6 mm/s of shift, and a p electron −0.4."]}, "run_times": {"this_property": ["r²SCAN+rVV10 single point with electric field gradients, 2 runs (12 atoms): 23 s (240 k-points) and 41 s (480 k-points) on 16 vCPUs (AMD EPYC).", "r²SCAN+rVV10 single point (12 atoms, 240 k-points): 24 s on 16 vCPUs (AMD EPYC).", "Together these used 23 vCPU-minutes."]}}